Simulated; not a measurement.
{"formula": "CuZnO(AsO4)", "space_group": "Pnnm", "property": "lattice thermal conductivity", "of": {"temperature_K": 300}, "method": {"name": "harmonic phonons by finite displacements in r²SCAN", "program": "Our DFT code for the forces and phonopy 4.13 for the interpolation, with our own scripts for the force constants and sums", "known_error": "In our tests of r²SCAN, 11 of 136 crystals with a measured structure had an imaginary mode, and in 7 crystals whose lowest mode was at 20i to 73i cm⁻¹, VASP's lay within 9 cm⁻¹ of it."}, "notes": ["The remaining notes are on the crystal's structure and ground state.", "The gap of an oxide of Zn, Cd, In or tetravalent Sn in r²SCAN is often half the real one."], "caution": "Some of these results are doubtful; see the notes after them.", "structure": {"cell": {"a": 8.566, "b": 8.685, "c": 5.723}, "sites": [["Cu", "4e", 0, 0, 0.2451], ["Zn", "4g", 0.3514, 0.1109, 0], ["As", "4g", 0.272, 0.7466, 0], ["O", "4g", 0.1155, 0.0671, 0], ["O", "4g", 0.3755, 0.5723, 0], ["O", "4g", 0.4049, 0.8898, 0], ["O", "8h", 0.1617, 0.7518, 0.239]], "relaxed_in": "r²SCAN", "starting_structure": "a calculated one from the Alexandria database"}, "values": {"conductivity_W_per_m_K": null}, "ground_state": {"method": "r²SCAN", "program": "our DFT code", "energy_above_hull_meV_per_atom": 51, "magnetic_order": "none"}, "notes_on_the_results": {"notes": ["No conductivity was calculated, since the Boltzmann equation needs every phonon to be real.", "There are imaginary modes at 2 of the 8 wavevectors that were calculated. The lowest calculated mode is 23i cm⁻¹ at Γ. It has 92% of its kinetic energy on O. O moves furthest. So the crystal would probably distort at 0 K, unless zero-point motion prevents it. Heat can make such a structure stable, which harmonic phonons can't show."]}, "run_times": {"this_property": ["Our DFT code, r²SCAN single point, 126 runs: from 24 s (32 atoms, 128 k-points) to 4.9 min (64 atoms, 64 k-points) on 16 vCPUs, summing to 3.0 h.", "Our DFT code, r²SCAN DFPT permittivity and Born charges with their ground state (32 atoms, 90 k-points, further k-points of its own for the field's response): 3.1 min on 16 vCPUs (Intel Xeon).", "phonopy, phonon spectrum and thermal properties from given force constants (32 atoms): 16 s on 4 vCPUs (Intel Xeon).", "phonopy, phonon density of states from given force constants (32 atoms): 2 s on 4 vCPUs (Intel Xeon).", "Together these used 48 vCPU-hours."]}}